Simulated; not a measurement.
{"formula": "Rb3Tl3HgCl8", "space_group": "R-3m", "property": "Bader charges", "method": {"name": "r²SCAN+rVV10, with Bader's analysis of the density", "program": "our DFT code", "known_error": "In our tests on over 100 crystals, our DFT code's and VASP's mean charges of an element differed by 0.01 e in the median, and by about 0.3 e at most, in perchlorates, where our DFT code's match a calculation with all the electrons."}, "notes": ["Sites are numbered by element in the order of the structure's list, and are given only where an element's atoms differ by 0.05 e or more.", "A Bader charge is not an oxidation state: in a salt it's usually smaller, and in an alloy it also counts how the atoms share the space.", "Our own script averages the atoms' charges, and gives any maximum of the density on a bond between two like atoms of a non-metal or metalloid to those atoms.", "The values leave out spin–orbit coupling.", "The remaining notes are on the crystal's structure and ground state.", "Without spin–orbit coupling, the gap in r²SCAN+rVV10 of a halide of Tl or Pb is typically about 10% too narrow."], "structure": {"cell": {"a": 9.086, "c": 21.875}, "sites": [["Rb", "9d", 0.5, 0, 0.5], ["Tl", "9e", 0.5, 0, 0], ["Hg", "3b", 0, 0, 0.5], ["Cl", "6c", 0, 0, 0.2513], ["Cl", "18h", 0.1404, 0.8596, 0.572]], "relaxed_in": "r²SCAN+rVV10", "starting_structure": "a calculated one from the Alexandria database"}, "values": {"mean_charges_e": {"Rb": 0.86, "Tl": 0.74, "Hg": 0.96, "Cl": -0.72}, "charges_of_unlike_sites_e": {"Cl1": -0.78, "Cl2": -0.7}, "mean_basin_volumes_Å3": {"Rb": 27.9, "Tl": 32.9, "Hg": 20.2, "Cl": 33.7}}, "ground_state": {"method": "r²SCAN+rVV10", "program": "our DFT code", "energy_above_hull_meV_per_atom": 54, "magnetic_order": "none"}, "notes_on_the_results": {"notes": ["The basins leave out 9% of the cell, where the density is under 0.001 electrons per bohr³."]}, "run_times": {"this_property": ["Our DFT code, r²SCAN+rVV10 single point with Bader charges (15 atoms, 80 k-points): 48 s on 4 vCPUs (Intel Xeon)."]}}